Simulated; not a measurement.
{"formula": "KAgCr2O7", "space_group": "Pnma", "property": "band gap under pressure", "method": {"name": "r²SCAN, from cells of slightly less and more volume with the shape and atoms relaxed, at 0 K", "program": "dft", "known_error": "In our tests of r²SCAN on nine mostly stiff crystals without moments, the gap's dE/d ln V was on average 1.0 eV from the measured one and its dE/dP 7 meV per GPa, though a soft crystal's error per GPa can be many times that."}, "notes": ["The remaining notes are on the crystal's structure and ground state.", "The gap in r²SCAN is typically 20 to 30% too narrow, by our tests."], "caution": "Some of these results are doubtful; see the notes after them.", "values": {"gap_slope_with_pressure_meV_per_GPa": -61.0, "gap_slope_with_log_volume_eV": 1.73, "least_direct_gap_slope_with_log_volume_eV": 1.5, "hydrostatic_bulk_modulus_GPa": 28.4}, "structure": {"cell": {"a": 15.179, "b": 5.82, "c": 7.446}, "sites": [["K", "4c", 0.2106, 0.25, 0.1455], ["Ag", "4c", 0.4512, 0.25, 0.3437], ["Cr", "4c", 0.1462, 0.25, 0.6766], ["Cr", "4c", 0.4425, 0.25, 0.8064], ["O", "4c", 0.0418, 0.25, 0.5725], ["O", "4c", 0.223, 0.25, 0.5305], ["O", "4c", 0.3615, 0.25, 0.9424], ["O", "8d", 0.057, 0.5208, 0.1794], ["O", "8d", 0.1513, 0.0223, 0.8033]], "relaxed_in": "r²SCAN", "starting_structure": "a measured one from the Crystallography Open Database"}, "ground_state": {"method": "r²SCAN", "program": "dft", "energy_above_hull_meV_per_atom": 0, "band_gap_eV": 1.58, "magnetic_order": "none"}, "notes_on_the_results": {"notes": ["With 2% less and more volume (steps of 0.02 in ln V), and the shape and atoms relaxed, the pressure changes by +0.61 and −0.53 GPa, which is a bulk modulus of 28.4 GPa. Each 1% of volume changes a by 0.36%, b by 0.11% and c by 0.52%.", "The r²SCAN gap changes by −35 meV when squeezed and by +34 meV when stretched, so dE/d ln V is 1.73 eV and dE/dP is −61.0 meV per GPa.", "The least direct gap changes by −31 meV when squeezed and by +30 meV when stretched, so its dE/d ln V is 1.50 eV and its dE/dP is −52.9 meV per GPa.", "In this method a strain lowers the structure's energy, so it is mechanically unstable, and these results are for it with its symmetry kept."]}, "run_times": {"this_property": ["r²SCAN relaxation in a fixed cell, 8 runs (44 atoms, 60 k-points): from 43 s (2 steps) to 2.0 min (6 steps) on 16 vCPUs (Intel Xeon), summing to 11 min.", "r²SCAN single point with band energies, 3 runs (44 atoms, 18 k-points, bands at 28 k-points): 16 to 49 s each on 16 vCPUs, summing to 93 s.", "Together these used 3.3 vCPU-hours."]}}